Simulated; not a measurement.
{"formula": "HfTaMoO6", "space_group": "P-31c", "property": "lattice thermal conductivity", "of": {"temperature_K": 300}, "method": {"name": "the phonons' Boltzmann equation with three-phonon, four-phonon and isotope scattering but none by spins, and wave-like tunnelling between branches, on forces from r²SCAN+U", "program": "The DFT code, phono3py 4.13 and FourPhonon 1.3, with our own scripts for the force constants", "known_error": "In our test of r²SCAN near 300 K on 44 crystals that are bonded in three dimensions, it lay typically 13% above single crystals' measured values and 50% above polycrystals', and one in ten was off by a factor of 2. None of those was a metal or a magnet, or held hydrogen."}, "notes": ["The conductivity is a mean over directions, for the perfect lattice as it is at 0 K, whether or not that survives to this temperature.", "The force constants were fitted to the forces in 78 randomly displaced supercells, with Born charges found by perturbation theory with PBEsol+U, on the crystal as relaxed in that, with a U of 4.38 eV on Mo.", "The forces are those of the antiferromagnetic state that was calculated, at 0 K. Heat that the spins carry is left out, and so is their scattering of phonons. That scattering would lower the lattice's part, above all where the spins are disordered. In our test at 300 K, MnF₂, MnO and MnTe, and NiO and Fe₂O₃ with a U, came out at 0.7 to 1.4 times their measured conductivities, but Cr₂O₃ at 3.4 times.", "The strongest bonds set the cubic forces' share, which says little of a loosely held atom.", "The carriers' medians are weighted by the heat that each mode carries, and that of the free path needn't be the product of the other two. These medians follow whichever modes still carry the heat, so more scattering can raise them.", "Branches are counted from the lowest at each wavevector.", "The phonons' mesh has 405 wavevectors, and a listed mode's share of the heat is that of all its equivalent wavevectors together. The modes nearest Γ also stand for the longer waves that the mesh misses, so their shares, and those of the lowest frequencies, depend on the mesh.", "Tunnelling between branches is in the conductivity, and is left out of the shares of the heat and of the medians.", "The crystal is taken as perfectly ordered, and any mixing of its elements on one kind of site, as in a solid solution, would usually lower the conductivity, and greatly if their masses differ widely.", "The heat capacity and the diffusivity too are the vibrations' alone.", "Wavevectors q are in the reciprocal axes of the conventional cell.", "The values leave out spin–orbit coupling.", "The remaining notes are on the crystal's structure and ground state.", "The gap in r²SCAN+U may be too narrow, but a U on Mo or W can also open a gap in a crystal that is really a metal.", "r²SCAN+U can choose the wrong magnetic order, or give one to a crystal that really has none."], "values": {"conductivity_W_per_m_K": 12, "conductivity_by_axis_W_per_m_K": {"a": 13, "b": 13, "c": 9.2}, "isotopically_pure_conductivity_W_per_m_K": 12, "conductivity_in_100_nm_grains_W_per_m_K": 6.1, "conductivity_by_axis_within_one_100_nm_grain_W_per_m_K": {"a": 6.7, "b": 6.7, "c": 4.9}, "frequency_below_which_heat_is_carried_in_100_nm_grains_cm-1": {"50%": 93, "90%": 270}, "percent_of_heat_by_the_lowest_three_branches_in_100_nm_grains": 29, "lattice_thermal_diffusivity_mm2_per_s": 4.4, "isochoric_heat_capacity_MJ_per_m3_K": 2.6, "heat_carriers": {"median_free_path_nm": 92, "median_speed_km_per_s": 2.9, "median_lifetime_ps": 26, "percent_of_heat_capacity_that_carries_half_the_heat": 0.65}, "frequency_below_which_heat_is_carried_cm-1": {"50%": 54, "90%": 196}, "percent_of_heat_by_frequency_cm-1": {"0 to 50": 38, "50 to 100": 33, "100 to 150": 14, "150 to 200": 5, "200 to 250": 4, "250 to 300": 2, "over 300": 4}, "percent_of_heat_by_branch": {"1": 27, "2": 16, "3": 5, "4": 14, "5": 4, "6": 2, "7 to 54": 32}, "modes_that_carry_the_most_heat": [{"branch": 1, "at": "q = (1/9, 0, 1/5)", "equivalent_wavevectors": 12, "frequency_cm-1": 32, "speed_km_per_s": 2.9, "lifetime_ps": 140, "percent_of_heat": 9.2}, {"branch": 4, "at": "q = (1/9, 0, 0)", "equivalent_wavevectors": 6, "frequency_cm-1": 54, "speed_km_per_s": 6.5, "lifetime_ps": 44, "percent_of_heat": 8.5}, {"branch": 1, "at": "q = (1/9, 0, 0)", "equivalent_wavevectors": 6, "frequency_cm-1": 25, "speed_km_per_s": 3.0, "lifetime_ps": 160, "percent_of_heat": 6.5}, {"branch": 2, "at": "q = (1/9, 0, 1/5)", "equivalent_wavevectors": 12, "frequency_cm-1": 37, "speed_km_per_s": 3.2, "lifetime_ps": 57, "percent_of_heat": 4.7}, {"branch": 2, "at": "q = (1/9, 0, 0)", "equivalent_wavevectors": 6, "frequency_cm-1": 30, "speed_km_per_s": 3.6, "lifetime_ps": 63, "percent_of_heat": 3.8}, {"branch": 4, "at": "q = (1/9, 0, 1/5)", "equivalent_wavevectors": 12, "frequency_cm-1": 66, "speed_km_per_s": 5.5, "lifetime_ps": 15, "percent_of_heat": 3.6}, {"branch": 3, "at": "q = (0, 0, 1/5)", "equivalent_wavevectors": 2, "frequency_cm-1": 35, "speed_km_per_s": 4.6, "lifetime_ps": 95, "percent_of_heat": 3.2}, {"branch": 1, "at": "q = (1/9, 0, 2/5)", "equivalent_wavevectors": 12, "frequency_cm-1": 48, "speed_km_per_s": 2.6, "lifetime_ps": 62, "percent_of_heat": 2.6}], "heat_capacity_weighted_anharmonic_linewidth_percent_of_frequency": 1.8, "cubic_forces_at_classical_thermal_displacements_percent_of_harmonic": 14, "four_phonon_percent_of_heat_carrying_phonons_scattering": 6, "tunnelling_percent_of_conductivity": 4}, "structure": {"cell": {"a": 5.299, "c": 8.931}, "sites": [["Hf", "2c", "1/3", "2/3", 0.25], ["Ta", "2d", "2/3", "1/3", 0.25], ["Mo", "2b", 0, 0, 0], ["O", "12i", 0.0133, 0.3513, 0.6314]], "relaxed_in": "r²SCAN+U (U = 2.7 eV on Mo)", "starting_structure": "a calculated one from the Alexandria database"}, "ground_state": {"method": "r²SCAN+U", "program": "dft", "energy_above_hull_meV_per_atom": 101, "magnetic_order": "antiferromagnetic"}, "notes_on_the_results": {"notes": ["The conductivity would be 7% higher without four-phonon scattering, and unchanged in the relaxation-time approximation.", "Our own correction for the longest sound waves, which phono3py's mesh samples poorly, gives 17% of the conductivity.", "The grains' walls are taken to scatter every phonon. The conductivity in grains includes 0.46 W/(m K) of tunnelling, which was calculated again with the walls' scattering added to the modes' widths. The values by axis within one grain include tunnelling.", "Tunnelling isn't calculated again for the mean values without four-phonon scattering and with one isotope of each element, but is held at 0.46 W/(m K).", "By the fitted force constants, the lowest optical mode at Γ is 45 cm⁻¹, moving the atoms mostly along c, with 62% of its kinetic energy on Hf and 36% on Ta; and the lowest mode of the waves that double the cell, at A, is 59 cm⁻¹, moving the atoms mostly along c, with 69% of its kinetic energy on Hf and 29% on Ta. A mode can be low because its atoms are heavy, so these shares needn't show which atom is held most loosely.", "A separate calculation of its harmonic spectrum, by frozen waves, found no imaginary mode at its own wavevectors."]}, "run_times": {"this_property": ["Drawing of randomly displaced supercells: 2 s on 4 vCPUs (AMD EPYC).", "r²SCAN+U single point, 82 runs (spin-polarised): from 15 s (54 atoms, 6 k-points) to 58 s (90 atoms, 2×2×2 k-mesh) on 16 vCPUs, summing to 39 min.", "PBEsol+U single point (18 atoms, 48 k-points, spin-polarised): 35 s on 4 vCPUs (Intel Xeon).", "PBEsol+U single point (18 atoms, 245 k-points, spin-polarised): 11 s on 16 vCPUs (AMD EPYC).", "PBEsol+U relaxation (18 atoms, 48 k-points, spin-polarised, 5 steps): 8 s on 16 vCPUs (AMD EPYC).", "PBEsol+U single point with band energies, 3 runs (18 atoms, 245 k-points, spin-polarised): from 15 s (bands at 42 k-points) to 17 s (bands at 74 k-points) on 16 vCPUs (AMD EPYC), summing to 48 s.", "PBEsol+U DFPT permittivity and Born charges with their ground state (18 atoms, 75 k-points, further k-points of its own for the field's response, spin-polarised): 36 s on 16 vCPUs (AMD EPYC).", "phono3py and FourPhonon, phonon Boltzmann transport with three-phonon scattering and randomly sampled four-phonon processes, after a fit of force constants to given forces (18 atoms, 405 three-phonon q-points): 4.2 min on 16 vCPUs (AMD EPYC).", "Together these used 12 vCPU-hours."]}}